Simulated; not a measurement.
{"formula": "La2RuAg", "space_group": "Amm2", "property": "relaxed structure and formation energy", "method": {"name": "r²SCAN", "program": "dft", "known_error": "On alloys and other crystals with few anions or none in our tests, it missed measured formation enthalpies by 0.05 eV per atom and volumes by 1.5% on average. Its competing phases and elements may have used any of our builds. Put on one zero, their energies agreed within 0.13 meV per atom in nine of ten, but about one magnetic run in fifty ended in another state."}, "notes": ["A learned potential took the relaxation's first steps, and DFT finished it. No distortion of lower symmetry was looked for, except any that an order of spins or orbitals brings, so the crystal may be unstable against one.", "The hull is built from a list of measured and predicted phases of these elements, in the same method. Most of those were relaxed by a learned potential and then loosely by DFT, which in a few left the potential's cell as it was.", "In our tests the cohesive energies of 22 transition metals missed by 0.4 eV per atom on average, and a compound carries its elements' errors in proportion.", "The states at the Fermi level are averaged over about 0.1 eV.", "A label such as La1 counts that element's sites, in the structure's order.", "The formation energy is relative to double hcp La, hcp Ru and fcc Ag."], "structure": {"cell": {"a": 4.329, "b": 4.284, "c": 11.346}, "sites": [["La", "2a", 0, 0, 0], ["La", "2b", 0.5, 0, 0.2982], ["Ru", "2a", 0, 0, 0.7938], ["Ag", "2b", 0.5, 0, 0.5969]], "relaxed_in": "r²SCAN", "before_relaxation": {"source": "a calculated one from the Alexandria database", "space_group": "Amm2", "cell": {"a": 4.356, "b": 4.275, "c": 11.359}, "sites": [["La", "2a", 0, 0, 0], ["La", "2b", 0.5, 0, 0.2964], ["Ru", "2a", 0, 0, 0.786], ["Ag", "2b", 0.5, 0, 0.5928]]}}, "values": {"formation_energy_eV_per_atom": -0.262, "energy_above_hull_meV_per_atom": 31, "cohesive_energy_eV_per_atom": 4.52, "band_gap_eV": 0.0, "states_at_fermi_level_per_eV_per_atom": 0.49, "unenhanced_sommerfeld_coefficient_mJ_per_K2_per_mol_of_atoms": 1.16, "density_g_per_cm3": 7.68, "volume_Å3_per_atom": 26.31, "magnetic_order": "none", "dimensions_of_bonding": 3, "is_polar": true, "nearest_neighbours_Å": {"La–Ru": 2.34, "Ru–Ag": 3.11}, "neighbours": {"La1": "1 Ru at 2.34 Å, 4 Ag at 3.24 Å and 6 La (4 at 3.81 and 2 at 4.02 Å) [2 more Ru at 3.96 Å]", "La2": "4 Ru at 3.05 Å, 3 Ag (2 at 3.13 and 1 at 3.39 Å) and 6 La (4 at 3.81 and 2 at 4.02 Å)", "Ru": "5 La (1 at 2.34 and 4 at 3.05 Å) and 2 Ag at 3.11 Å", "Ag": "2 Ru at 3.11 Å and 7 La (2 at 3.13, 4 at 3.24 and 1 at 3.39 Å)"}, "lowest_mixture_of_other_formulas": [{"formula": "LaAg2", "space_group": "Imma", "share_of_atoms": 0.375, "formation_energy_eV_per_atom": -0.3, "structure_is_from": "the Materials Project"}, {"formula": "La2Ru", "space_group": "Pnma", "share_of_atoms": 0.375, "formation_energy_eV_per_atom": -0.319, "structure_is_from": "OQMD"}, {"formula": "LaRu", "space_group": "P6_3/mmc", "share_of_atoms": 0.25, "formation_energy_eV_per_atom": -0.244, "structure_is_from": "OQMD"}], "energy_above_that_mixture_meV_per_atom": 31}, "notes_on_the_results": {"notes": ["Another structure of this formula, one from the Materials Project in space group Fm-3m, lies 67 meV per atom above the crystal.", "No lower state came from starting with parallel spins."]}, "run_times": {"relaxation_and_ground_state": ["The learned potential PET-MAD, first guess at the structure, which DFT may not use (4 atoms): 9 s on 4 vCPUs (AMD EPYC).", "r²SCAN single point, 4 runs (4 atoms): from 8 s (288 k-points, light settings) to 16 s (288 k-points, spin-polarised, light settings) on 4 vCPUs (AMD EPYC), summing to 47 s.", "r²SCAN relaxation (4 atoms, 420 k-points, 6 steps): 25 s on 4 vCPUs (AMD EPYC).", "r²SCAN relaxation (4 atoms, 2,112 k-points, 6 steps): 25 s on 16 vCPUs (AMD EPYC).", "r²SCAN single point with band energies (4 atoms, 480 k-points, bands at 351 k-points): 23 s on 4 vCPUs (AMD EPYC).", "Together these used 14 vCPU-minutes."]}}